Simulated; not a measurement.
{"formula": "Na4Ti5O12", "space_group": "P-3", "property": "refractive index and optical absorption", "method": {"name": "r²SCAN by independent particles, moved to HSE06's gap, without excitons, local fields, phonons or spin–orbit coupling", "program": "dft", "known_error": "In our tests on 54 crystals with direct gaps over 1.2 eV, it missed the refractive index measured below the gap by 3% on average, while Abbe numbers were about a quarter too high, and absorption near the edge was often only half the measured."}, "notes": ["The onsets share the error of HSE06's gap. In our tests on 35 oxides of early transition metals to which it gave over 4 eV, HSE06's gap was always wider than the measured one, mostly an edge of absorption, by 1.0 eV on average.", "The remaining notes are on the crystal's structure and ground state.", "In a wide-gap oxide of Ti, V, Nb, Ta, Mo or W, the gap in r²SCAN is typically 0 to 15% below the measured edge of absorption, by our tests."], "caution": "The crystal's structure or ground state is in some doubt; see the notes after the results.", "values": {"refractive_index_at_long_wavelengths": 2.12, "electronic_permittivity": 4.51, "refractive_index_at_589_nm": 2.2, "refractive_index_at_589_nm_by_polarisation": {"across c": 2.22, "along c": 2.15}, "birefringence_at_long_wavelengths": 0.058, "birefringence_at_589_nm": 0.071, "abbe_number": 21, "onset_of_direct_absorption_at_1_per_μm_eV": 4.31, "onset_above_band_gap_eV": 0.1, "onset_of_direct_absorption_at_10_per_μm_eV": 4.57, "direct_absorption_at_589_nm_per_μm": 0, "efficiency_of_an_ideal_solar_cell_0.5_μm_thick_by_direct_absorption_percent": 0.0}, "structure": {"cell": {"a": 5.314, "c": 9.537}, "sites": [["Na", "2c", 0, 0, 0.3109], ["Na", "2d", "1/3", "2/3", 0.1012], ["Ti", "1a", 0, 0, 0], ["Ti", "2d", "1/3", "2/3", 0.4716], ["Ti", "2d", "1/3", "2/3", 0.783], ["O", "6g", 0.0157, 0.4288, 0.6223], ["O", "6g", 0.0976, 0.7654, 0.8788]], "relaxed_in": "r²SCAN", "starting_structure": "a calculated one from the Materials Project"}, "ground_state": {"method": "r²SCAN", "program": "dft", "energy_above_hull_meV_per_atom": 0, "magnetic_order": "none"}, "notes_on_the_results": {"notes": ["Every transition is moved up by 1.16 eV, which makes the least direct gap 4.25 eV, as in HSE06. The band gap in HSE06 is 4.21 eV, and without phonons nothing is absorbed between the two.", "The transition across r²SCAN's least direct gap, at A, is forbidden or nearly so: its Kane energy 2|p|²/m is under 0.01 eV. The first transition at that point whose mean Kane energy is 1 eV or more lies 0.42 eV higher.", "The polarisations' onsets lie close together: their spread, from where one reaches 1 per μm to where all do, is 0.06 eV.", "Up to 11 eV, the mean ε₂, smoothed by 0.1 eV, has peaks of 8.2 at 6.1 eV and 5.5 at 8.3 eV.", "The remaining notes are on the crystal's structure and ground state.", "Learned potentials relaxed some other structures of this formula and put them higher, and DFT didn't calculate them, so one may still be lower."]}, "run_times": {"this_property": ["HSE06 single point with band energies (21 atoms, 32 k-points, bands at 1 k-point): 9 s on 16 vCPUs (Intel Xeon 6975P-C).", "r²SCAN single point with independent-particle optics (21 atoms, 75 k-points, 164 bands, k·p interpolation between the k-points): 68 s on 4 vCPUs (Intel Xeon).", "r²SCAN single point with independent-particle optics (21 atoms, 75 k-points, 1 k-point for the optics, 56 empty bands): 29 s on 4 vCPUs (Intel Xeon).", "Together these used 8.9 vCPU-minutes."]}}